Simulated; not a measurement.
{"formula": "Mg2Si", "space_group": "Fm-3m", "property": "relaxed structure and ground state", "method": {"name": "r²SCAN+D3", "program": "dft", "in_general": "The crystal is relaxed with density functional theory in a plane-wave PAW code, using r²SCAN+D3, with spin. That is r²SCAN, a meta-GGA functional, with the D3(BJ) correction for dispersion forces. DFT starts from a learned potential's guess (PET-MAD or PET-OMat) where that lies near the starting structure, and from the starting structure too where the guess goes far. A few collinear magnetic orders are tried wherever a moment survives, and the relaxation keeps the starting symmetry unless such an order lowers it. All this is at 0 K, for perfectly ordered crystals, without zero-point energy, spin–orbit coupling or a Hubbard U. D3 adds an attraction between pairs of atoms, whose strength goes by their elements and their numbers of neighbours. It is used with Becke–Johnson damping and without its three-body term. D4 has one, but its pair terms differ too, since they depend on charges and have other fitted numbers. In the binding between layers, chains or molecules, that difference outweighed the triples in about half of 38 crystals that we compared. For some elements the pairs' strength can change abruptly with the number of neighbours, which put steps of up to 75 meV per atom in the energies of their measured crystals as we scaled the cells. Such steps turned up with Cr, Mn, Fe, Co, Ni, Ge, Mo, Tc, Ru, Pd, In, Sn, W, Re, Tl and Pb, though seldom with some of them."}, "values": {"volume_Å3_per_atom": 20.82, "density_g_per_cm3": 2.04, "formation_energy_eV_per_atom": -0.206, "band_gap_eV": 0.42, "least_direct_gap_eV": 2.48, "magnetic_order": "none"}, "structure": {"cell": {"a": 6.298}, "sites": [["Mg", "8c", 0.25, 0.25, 0.25], ["Si", "4a", 0, 0, 0]], "relaxed_in": "r²SCAN+D3", "starting_structure": "a measured one from the Crystallography Open Database", "before_relaxation": {"space_group": "Fm-3m", "cell": {"a": 6.35}, "sites": [["Mg", "8c", 0.25, 0.25, 0.25], ["Si", "4a", 0, 0, 0]]}}, "measured": ["Measured at an unlisted temperature: a = 6.350 Å (Zeitschrift für Metallkunde 66, 605, 1975; COD 1537740). The relaxed volume is 2.4% smaller."], "notes_on_the_results": {"notes": ["Relaxed Mg₂Si: space group Fm-3m, 3 atoms in the primitive cell, 20.82 Å³ per atom, 2.04 g/cm³", "Neighbours: Mg has 4 Si at 2.73 Å and 6 Mg at 3.15 Å. Si has 8 Mg at 2.73 Å [cube].", "Formation energy: −0.206 eV per atom, from hcp Mg (space group P6_3/mmc) and Si (space group Fd-3m).", "Magnetism: no moments survive from a start with parallel spins.", "Band gap (r²SCAN+D3): 0.42 eV, indirect, from Γ to X. The least direct gap is 2.48 eV, at X."]}, "run_times": {"this_calculation": ["r²SCAN+D3 single point, 2 runs (3 atoms): 1 s (9×9×9 k-mesh) and 2 s (5×5×5 k-mesh, spin-polarised) on 4 vCPUs (Intel Xeon).", "r²SCAN+D3 relaxation (3 atoms, 7×7×7 k-mesh, 4 steps): 3 s on 4 vCPUs (Intel Xeon).", "r²SCAN+D3 single point with band energies, 4 runs (3 atoms, 7×7×7 k-mesh): from 1 s to 8 s (both of those: bands at 17 k-points) on 4 vCPUs (Intel Xeon), summing to 18 s.", "s-dftd3, D3 dispersion energies at several volumes (3 atoms): 1 s on 4 vCPUs (AMD EPYC).", "Together these used 1.7 vCPU-minutes."]}}